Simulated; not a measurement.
{"formula": "CoNi3Rh2", "space_group": "C2/m", "property": "orbital make-up of the electronic states", "method": {"name": "r²SCAN, with Löwdin's projections of the states", "program": "our DFT code", "known_error": "In our tests on 61 crystals, our DFT code and VASP agreed within 0.05 eV on a centre and 1 point on a share nine times in ten, but another choice of orbitals often changes a share by 10 to 60% of itself, and typically moves a centre by 0.1 eV, or by 0.3 for an early metal's d and 0.7 for a metal's p."}, "notes": ["Our DFT code projects the states on free atoms' orbitals, made orthogonal by Löwdin's method, and our own script averages over energy, so counts and shares are approximate.", "A shell's centre is the mean energy of the middle 80% of its filled states, over all its element's atoms, and its marks are the means around their 10% and 90% points. Its count includes its share of the bonds, so a formally empty shell has one too.", "Energies are from the Fermi level, and states are counted down to −12 eV. A shell may have gaps between its marks, so its centre is a mean and needn't be a level. Weight in a distant band can pull a mark far out, and the centre too.", "Densities of states are of both spins, and are converged to about 5%, except beside narrow peaks and in dips. Those at the Fermi level are averaged over about 0.1 eV, so beside a steep edge they take in its tail.", "The rest of the states lies in shells that aren't named, such as most elements' outer s, or in no orbital, as between the atoms. Most metals' empty p shells aren't projected on, so their neighbours' counts and shares take in part of that weight.", "The remaining notes are on the crystal's structure and ground state.", "r²SCAN puts the magnetic metals Cr, Fe and Co too low in energy beside many of their compounds, so one that has been made can seem unstable, most of all where that element is among its competing phases.", "r²SCAN can give a metal moments that are too large, or that the real one lacks, and can choose the wrong order."], "caution": "The crystal's structure or ground state is in some doubt; see the notes after the results.", "values": {"filled_shells": {"Co 3d": {"electrons_per_atom": 7.6, "centre_eV": -2.98, "lower_mark_eV": -5.1, "upper_mark_eV": -0.8}, "Ni 3d": {"electrons_per_atom": 8.8, "centre_eV": -2.27, "lower_mark_eV": -4.3, "upper_mark_eV": -0.7}, "Rh 4d": {"electrons_per_atom": 8.3, "centre_eV": -3.19, "lower_mark_eV": -5.5, "upper_mark_eV": -0.8}}, "states_at_the_fermi_level_per_eV_per_atom": 1.01, "mean_states_per_eV_per_atom_in_ranges_from_the_fermi_level": {"−1.5 to 0 eV": 1.56, "−0.3 to 0 eV": 0.98, "0 to 0.3 eV": 1.08, "0 to 1.5 eV": 0.87}, "shares_at_the_fermi_level_percent": {"Ni 3d": 46, "Rh 4d": 27, "Co 3d": 19, "the rest": 7}, "states_at_the_fermi_level_per_eV_per_atom_of_its_element": {"Co 3d": 1.18, "Ni 3d": 0.93, "Rh 4d": 0.83}}, "structure": {"cell": {"a": 12.541, "b": 2.596, "c": 4.422, "beta": 95.86}, "sites": [["Co", "2a", 0, 0, 0], ["Ni", "2d", 0, 0.5, 0.5], ["Ni", "4i", 0.1629, 0, 0.3884], ["Rh", "4i", 0.3361, 0, 0.1171]], "relaxed_in": "r²SCAN", "starting_structure": "a calculated one from the Alexandria database"}, "ground_state": {"method": "r²SCAN", "program": "our DFT code", "energy_above_hull_meV_per_atom": 48, "magnetic_order": "ferromagnetic"}, "notes_on_the_results": {"notes": ["Within 1.5 eV of the Fermi level the density of states, per eV and atom and averaged over about 0.1 eV, is highest (2.43) at −1.45 eV. Within 1.5 eV of the Fermi level it is lowest (0.36) at the upper end of that range.", "The remaining notes are on the crystal's structure and ground state.", "The ground state leaves out spin–orbit coupling, which is strong on Rh, and can change or remove the moments, and with them the order and any gap."]}, "run_times": {"this_property": ["Our DFT code, r²SCAN single point with density of states (6 atoms, 1,568 k-points, 10,140-point k-mesh for the density of states, spin-polarised): 2.6 min on 16 vCPUs (AMD EPYC)."]}}